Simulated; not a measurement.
{"formula": "Na3NpO4(OH)2·2H2O", "space_group": "P2_1/c", "property": "band gap", "method": {"name": "HSE06, without phonons or spin–orbit coupling, but for the values that name the coupling", "program": "dft", "known_error": "In our three tests on gaps that end in an empty f level, HSE06 without spin–orbit coupling lay 0 to 1.1 eV above the measured optical gap."}, "notes": ["The change that spin–orbit coupling makes to the gap is from HSE06 made self-consistent with it.", "Coordinates of k are in the reciprocal axes of the conventional cell."], "structure": {"cell": {"a": 7.804, "b": 7.725, "c": 6.798, "beta": 113}, "sites": [["Na", "2a", 0, 0, 0], ["Na", "4e", 0.3599, 0.1779, 0.9035], ["Np", "2c", 0, 0, 0.5], ["O", "4e", 0.1231, 0.2154, 0.5424], ["O", "4e", 0.158, 0.561, 0.2832], ["O", "4e", 0.2258, 0.5914, 0.8725], ["O", "4e", 0.474, 0.0526, 0.2484], ["H", "4e", 0.2098, 0.7152, 0.8406], ["H", "4e", 0.3807, -0.008, 0.2913], ["H", "4e", 0.4121, 0.5669, 0.1202]], "relaxed_in": "r²SCAN", "starting_structure": "a measured one from the Crystallography Open Database"}, "values": {"band_gap_eV": 3.6, "gap_type": "direct", "valence_top_at": "zone-boundary point k = (0.5, 0, 0)", "conduction_bottom_at": "zone-boundary point k = (0.5, 0, 0)", "least_direct_gap_eV": 3.6, "band_gap_with_spin_orbit_eV": 3.23, "least_direct_gap_with_spin_orbit_eV": 3.23}, "ground_state": {"method": "r²SCAN", "program": "dft", "energy_above_hull_meV_per_atom": 5, "band_gap_eV": 1.72, "band_gap_with_spin_orbit_eV": 1.44, "magnetic_order": "none"}, "notes_on_the_results": {"notes": ["The conduction bands are as low at the zone-boundary point k = (0, 0.5, 0.5), to within 0.01 eV."]}, "run_times": {"this_property": ["HSE06 single point with band energies, 2 runs (36 atoms): 97 s (12 k-points, bands at 2 k-points) and 2.8 min (24 k-points, bands at 4 k-points) on 16 vCPUs (AMD EPYC).", "HSE06+SOC single point with band energies (36 atoms, 12 k-points, bands at 2 k-points): 5.5 min on 32 vCPUs (AMD EPYC).", "Together these used 4.1 vCPU-hours."]}}